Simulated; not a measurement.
{"formula": "Cu6TaNbSe8", "space_group": "F-43m", "property": "point defect", "of": {"defect": "Cu on Ta's site"}, "method": {"name": "HSE06 supercell at one k-point, with the atoms held where r²SCAN left them after a search in PBEsol, and corrected for its size", "program": "VASP 6.6.1, with our DFT code for the band gap and the permittivities, and pydefect 0.10.1 for the correction"}, "notes": ["Where Cu has a partly filled d or f shell, its levels are less sure, since its structures and spins come from semilocal functionals, and a hybrid too can misplace such a shell.", "Each charge's spin was chosen at a k-point that splits degenerate levels, and in PBEsol unless another came close there, so a higher one may be the true one. Only the nearest neighbours are listed, so longer bonds may be left out.", "The remaining notes are on the crystal's structure and ground state.", "r²SCAN puts Cu's and Ag's filled d levels too high, so such a compound's gap is typically 0.6 to 1.1 eV too narrow, and can close."], "caution": "Some of these results are doubtful; see the notes after them.", "values": {"host_band_gap_eV": 2.3, "stable_charges": [1, 0, -1, -2], "transition_levels": [{"charges": "+1/0", "above_valence_band_eV": 0.02, "below_conduction_band_eV": 2.28}, {"charges": "0/-1", "above_valence_band_eV": 0.75, "below_conduction_band_eV": 1.55}, {"charges": "-1/-2", "above_valence_band_eV": 1.89, "below_conduction_band_eV": 0.41}]}, "structure": {"cell": {"a": 11.33}, "sites": [["Cu", "24f", 0.2503, 0, 0], ["Ta", "4a", 0, 0, 0], ["Nb", "4b", 0.5, 0.5, 0.5], ["Se", "16e", 0.1245, 0.1245, 0.1245], ["Se", "16e", 0.6247, 0.6247, 0.6247]], "relaxed_in": "r²SCAN", "starting_structure": "a calculated one from the Materials Project"}, "ground_state": {"method": "r²SCAN", "program": "our DFT code", "energy_above_hull_meV_per_atom": 0, "magnetic_order": "none"}, "notes_on_the_results": {"notes": ["Charges from +2 to −4 were calculated, in a supercell of 64 atoms whose images lie 11.3 Å apart. There, at one mean-value k-point, away from Γ, VASP relaxed 22 defect structures with PBEsol, and then, with r²SCAN, the best at each charge that the defect held. A relaxation stops, often at its first step in the second functional, once it is predicted to gain under 4 meV more in the first or 8 meV in the second, and that gain is counted. One that runs out of steps may have up to 50 meV left. The size correction (after Kumagai and Oba) uses a static permittivity of 7.0.", "VASP then ran HSE06 on six of the defect's structures and on the perfect cell, with the atoms held. Those are the states that were stable in r²SCAN or might become so, with any other spin that lay lowest in PBEsol but that neither of the two could hold, and the hybrid hasn't tested any other charge. The valence-band top is the perfect cell's highest level, moved by r²SCAN's step from its k-point to the true top, and the gap of 2.3 eV is HSE06's by our DFT code. These values leave out spin–orbit coupling, which narrows the ground state's gap by 0.02 eV.", "As the Fermi level rises through the gap, the defect's charge goes from +1 to 0, then −1, then −2. (+1/0) lies 0.02 eV above the valence-band top and 2.28 eV below the conduction-band bottom. (0/−1) lies 0.75 eV above the valence-band top and 1.55 eV below the conduction-band bottom. (−1/−2) lies 1.89 eV above the valence-band top and 0.41 eV below the conduction-band bottom.", "Counting from the valence-band top, the study from r²SCAN's energies, in the same gap, has (+1/0) at 0.47 eV; (0/−1) at 1.09 eV; (−1/−2) at 2.00 eV.", "At a charge of −2, with two unpaired electrons and 66% of the atoms' spin on one Cu and four Se, it has 4 Se at 2.44 to 2.47 Å and 6 Cu at 2.64 to 2.88 Å, where Ta had 4 Se at 2.44 Å and 6 Cu at 2.84 Å. At a charge of −1, with three unpaired electrons and 65% of the atoms' spin on one Cu and four Se, it has 4 Se at 2.42 Å and 6 Cu at 2.77 Å, where Ta had 4 Se at 2.44 Å and 6 Cu at 2.84 Å. At a charge of 0, with two unpaired electrons and 64% of the atoms' spin on three Se and two Cu, it has 4 Se at 2.40 Å and 6 Cu at 2.74 to 2.82 Å, where Ta had 4 Se at 2.44 Å and 6 Cu at 2.84 Å. At a charge of +1, with one unpaired electron and 30% of the atoms' spin on one Se, it has 4 Se at 2.38 Å and 6 Cu at 2.71 to 2.84 Å, where Ta had 4 Se at 2.44 Å and 6 Cu at 2.84 Å.", "In r²SCAN another spin lay about as low at a charge of 0. The hybrid may not have been run with that spin, so such a charge may be more stable than it seems here.", "The level (+1/0) lies so near the valence-band top that the charge +1 may not be stable."], "on_the_method": {"known_error": "This sort of defect wasn't checked systematically, but donors' levels deeper than 0.1 eV were 0.3 eV from measured ones on average, and anion vacancies' 0.5 eV."}}, "run_times": {"this_property": ["Our DFT code, r²SCAN single point (16 atoms, 3×3×3 k-mesh): 14 s on 4 vCPUs (AMD EPYC).", "Our DFT code, HSE06 single point with band energies (16 atoms, 3×3×3 k-mesh, bands at 1 k-point): 56 s on 16 vCPUs (AMD EPYC).", "Our DFT code, r²SCAN single point with band energies (16 atoms, 4×4×4 k-mesh, bands at 4 k-points): 25 s on 4 vCPUs (AMD EPYC).", "Our DFT code, r²SCAN DFPT Γ-point phonons, permittivity and Born charges with their ground state (16 atoms, 4×4×4 k-mesh, further k-points of its own for the field's response): 63 s on 16 vCPUs (AMD EPYC).", "pydefect, finite-size charge corrections, 29 runs: 2 to 3 s each on 4 vCPUs, summing to 66 s.", "Its runs, timed or not, include those on the perfect crystal, and the semilocal search for the defect's structures."]}}